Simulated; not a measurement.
{"formula": "ZrZn2In", "space_group": "P4/mmm", "property": "Bader charges", "method": {"name": "r²SCAN, with Bader's analysis of the density", "program": "our DFT code", "known_error": "In our tests on over 100 crystals, our DFT code's and VASP's mean charges of an element differed by 0.01 e in the median, and by about 0.3 e at most, in perchlorates, where our DFT code's match a calculation with all the electrons."}, "notes": ["A Bader charge is not an oxidation state: in a salt it's usually smaller, and in an alloy it also counts how the atoms share the space.", "Our own script averages the atoms' charges, and gives any maximum of the density on a bond between two like atoms of a non-metal or metalloid to those atoms.", "Electrons between the atoms, as in an electride, count as an atom's unless the density has a maximum there."], "values": {"mean_charges_e": {"Zr": 1.28, "Zn": -0.44, "In": -0.41}, "mean_basin_volumes_Å3": {"Zr": 15.8, "Zn": 17.5, "In": 21.7}}, "structure": {"cell": {"a": 4.2, "c": 4.106}, "sites": [["Zr", "1a", 0, 0, 0], ["Zn", "2e", 0, 0.5, 0.5], ["In", "1c", 0.5, 0.5, 0]], "relaxed_in": "r²SCAN", "starting_structure": "a calculated one, made by putting other elements into a structure from the Materials Project or the Crystallography Open Database and relaxing it with the learned potential PET-OMat"}, "ground_state": {"method": "r²SCAN", "program": "our DFT code", "energy_above_hull_meV_per_atom": 0, "magnetic_order": "none"}, "run_times": {"this_property": ["Our DFT code, r²SCAN single point with Bader charges (4 atoms, 2,816 k-points): 19 s on 4 vCPUs (AMD EPYC)."]}}